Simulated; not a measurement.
{"formula": "Ru5Pt7", "space_group": "Cm", "property": "relaxed structure and formation energy", "method": {"name": "r²SCAN", "program": "dft", "known_error": "On alloys and other crystals with few anions or none in our tests, it missed measured formation enthalpies by 0.05 eV per atom and volumes by 1.5% on average. Its competing phases and elements may have used any of our builds. Put on one zero, their energies agreed within 0.13 meV per atom in nine of ten, but about one magnetic run in fifty ended in another state."}, "notes": ["A learned potential took the relaxation's first steps, and DFT finished it. No distortion of lower symmetry was looked for, except any that an order of spins or orbitals brings, so the crystal may be unstable against one.", "The values with spin–orbit coupling rest on a further run, with no atom moved. All the others leave it out.", "The hull is built from a list of measured and predicted phases of these elements, in the same method. Most of those were relaxed by a learned potential and then loosely by DFT, which in a few left the potential's cell as it was.", "In our tests the cohesive energies of 22 transition metals missed by 0.4 eV per atom on average, and a compound carries its elements' errors in proportion.", "The states at the Fermi level are averaged over about 0.1 eV.", "A label such as Ru1 counts that element's sites, in the structure's order.", "The formation energy is relative to hcp Ru and fcc Pt.", "Our list of phases has no other structure of this formula, so none was compared."], "values": {"formation_energy_eV_per_atom": -0.018, "energy_above_hull_meV_per_atom": 13, "cohesive_energy_eV_per_atom": 5.96, "band_gap_eV": 0.0, "states_at_fermi_level_per_eV_per_atom": 0.88, "unenhanced_sommerfeld_coefficient_mJ_per_K2_per_mol_of_atoms": 2.08, "density_g_per_cm3": 17.82, "volume_Å3_per_atom": 14.53, "magnetic_order": "none", "formation_energy_with_spin_orbit_eV_per_atom": -0.012, "band_gap_with_spin_orbit_eV": 0.0, "states_at_fermi_level_with_spin_orbit_per_eV_per_atom": 0.9, "dimensions_of_bonding": 3, "is_polar": true, "nearest_neighbours_Å": {"Ru–Pt": 2.61, "Ru–Ru": 2.61, "Pt–Pt": 2.7}, "neighbours": {"Ru1": "3 Ru (1 at 2.63 and 2 at 2.71 Å) and 9 Pt at 2.69 to 2.83 Å [cuboctahedron]", "Ru2": "5 Ru at 2.61 to 2.81 Å and 7 Pt at 2.67 to 2.88 Å [cuboctahedron]", "Ru3": "4 Ru (2 at 2.63, 1 at 2.64 and 1 at 2.81 Å) and 8 Pt at 2.67 to 2.85 Å [cuboctahedron]", "Ru4": "7 Ru (2 at 2.61, 3 at 2.64 and 2 at 2.71 Å) and 5 Pt (1 at 2.63, 1 at 2.66 and 3 at 2.76 Å) [cuboctahedron]", "Ru5": "7 Pt at 2.61 to 2.85 Å and 5 Ru (1 at 2.62, 2 at 2.63 and 2 at 2.64 Å) [cuboctahedron]", "Pt1 and Pt2": "8 Pt at 2.70 to 2.84 Å and 4 Ru at 2.71 to 2.88 Å [cuboctahedron]", "Pt3": "7 Ru at 2.63 to 2.80 Å and 5 Pt at 2.74 to 2.79 Å [cuboctahedron]", "Pt4": "7 Pt at 2.70 to 2.79 Å and 5 Ru (1 at 2.72, 2 at 2.76 and 2 at 2.83 Å) [cuboctahedron]", "Pt5": "5 Ru (1 at 2.66, 2 at 2.69 and 2 at 2.72 Å) and 7 Pt at 2.75 to 2.85 Å [cuboctahedron]", "Pt6": "8 Ru at 2.61 to 2.84 Å and 4 Pt (2 at 2.71, 1 at 2.74 and 1 at 2.75 Å) [cuboctahedron]", "Pt7": "9 Pt at 2.74 to 2.85 Å and 3 Ru (1 at 2.83 and 2 at 2.85 Å) [cuboctahedron]"}, "lowest_mixture_of_other_formulas": [{"formula": "RuPt", "space_group": "P4/nmm", "share_of_atoms": 0.833, "formation_energy_eV_per_atom": -0.037, "structure_is_from": "Alexandria"}, {"formula": "Pt", "share_of_atoms": 0.167}], "energy_above_that_mixture_meV_per_atom": 13}, "structure": {"cell": {"a": 11.666, "b": 3.846, "c": 8.688, "beta": 116.53}, "sites": [["Ru", "2a", 0, 0, 0], ["Ru", "2a", 0.073, 0, 0.7544], ["Ru", "2a", 0.1794, 0, 0.5208], ["Ru", "2a", 0.4217, 0, 0.7542], ["Ru", "2a", 0.8334, 0, 0.5224], ["Pt", "2a", 0.2496, 0, 0.2616], ["Pt", "2a", 0.3378, 0, 0.0055], ["Pt", "2a", 0.5029, 0, 0.5163], ["Pt", "2a", 0.5886, 0, 0.267], ["Pt", "2a", 0.6619, 0, 0.0016], ["Pt", "2a", 0.7535, 0, 0.7595], ["Pt", "2a", 0.92, 0, 0.2636]], "relaxed_in": "r²SCAN", "before_relaxation": {"source": "a calculated one from the Alexandria database", "space_group": "Cm", "cell": {"a": 11.751, "b": 3.884, "c": 8.755, "beta": 116.45}, "sites": [["Ru", "2a", 0, 0, 0], ["Ru", "2a", 0.074, 0, 0.7533], ["Ru", "2a", 0.1784, 0, 0.5193], ["Ru", "2a", 0.4209, 0, 0.7534], ["Ru", "2a", 0.8338, 0, 0.5205], ["Pt", "2a", 0.2496, 0, 0.2601], ["Pt", "2a", 0.3372, 0, 0.0044], ["Pt", "2a", 0.5027, 0, 0.5153], ["Pt", "2a", 0.5887, 0, 0.2657], ["Pt", "2a", 0.6615, 0, 0.0004], ["Pt", "2a", 0.7536, 0, 0.7584], ["Pt", "2a", 0.92, 0, 0.2626]]}}, "notes_on_the_results": {"notes": ["The relaxed crystal is itself among the listed phases, one from Alexandria.", "No lower state came from starting with parallel or opposed spins."]}, "run_times": {"relaxation_and_ground_state": ["The learned potential PET-MAD, first guess at the structure, which DFT may not use (12 atoms): 13 s on 4 vCPUs (AMD EPYC).", "r²SCAN single point, 3 runs (12 atoms): from 26 s (200 k-points, light settings) to 31 s (60 k-points, spin-polarised) on 4 vCPUs (AMD EPYC), summing to 85 s.", "r²SCAN single point, 18 runs: from 12 s (12 atoms, 200 k-points, spin-polarised, light settings) to 1.8 min (24 atoms, 120 k-points, spin-polarised, light settings) on 16 vCPUs (AMD EPYC), summing to 8.6 min.", "r²SCAN relaxation (12 atoms, 240 k-points, 5 steps): 19 s on 16 vCPUs (AMD EPYC).", "r²SCAN single point with band energies (12 atoms, 240 k-points, bands at 314 k-points): 36 s on 16 vCPUs (AMD EPYC).", "r²SCAN single point with density of states (12 atoms, 108 k-points, 864-point k-mesh for the density of states): 25 s on 16 vCPUs (AMD EPYC).", "r²SCAN+SOC single point with density of states (12 atoms, 108 k-points, 864-point k-mesh for the density of states): 79 s on 16 vCPUs (AMD EPYC).", "Together these used 3.1 vCPU-hours."]}}